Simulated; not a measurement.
{"material": "amorphous SiO₂/largely crystalline HfO₂ with an oxide layer of Ba", "family": "dipole layers between amorphous silica and largely crystalline hafnia", "design": {"dopant": "Ba", "codopant": null, "share": 50}, "added_cations_1e14_per_cm2": {"Ba": 7.26}, "method": "Learned potentials made this structure. NEP89 quenched the two films, and PET-MAD relaxed them, and then, with every mass set to 25 u, melted the middle of the stack at 5000 K, held it at 3200 K for 4.5 ps, cooled it to 1400 K in 9 ps and then to 100 K, and relaxed it. r²SCAN at 500 eV (PAW, Γ point, dipole correction) then relaxed it for up to 12 steps, towards 0.12 eV/Å. Atoms tagged 0 stayed where the potentials put them, and those tagged 2 moved as one body. The undoped stacks' and crystalline oxides' values were calculated beforehand in the DFT code, with the same PAW files. A threshold shift is the vacuum step of a blank, which is the same stack with a layer of HfO₂, less this stack's.", "check_against_measurements": "This method missed its check: for six elements, differences between mean shifts were 0.32 V off, where 0.25 was allowed and predicting no change gives 0.44. That supports a large change's direction, and not its size. The other quantities are unchecked. No measured shift was compared for Ba.", "limits": "There is no silicon channel, gate metal or fixed charge, and the layer was put at the interface by hand. The potentials have no explicit long-range electrostatics. PET-MAD's energies favour large dipoles more than r²SCAN's do, so it probably exaggerates differences between layers. The slab's free faces can set its gap. The melt's height is fixed by an assumed volume for each oxide, which the added thickness mostly repeats.", "note": "This is one small glass. Its step scatters from glass to glass by 0.6 to 1.2 V, depending on the layer, so only the mean of many is a prediction. A state's shares are as the DFT code divides it among the atoms, and another division would give other shares.", "zero_of_the_shifts": "The blank only adds HfO₂ to HfO₂, which should shift nothing, yet its vacuum step lies 0.26 ± 0.05 V from that of the stack with no layer, for an unknown cause. So the zero of these shifts is unsure by about that much, and those from the blank were mostly more negative than the measured ones.", "threshold_shift_of_all_cells_V": {"mean": -1.329, "standard_error": 0.079, "cells": 126, "mean_from_the_stack_with_no_layer": -1.066}, "r2SCAN": {"vacuum_step_hafnia_less_silica_eV": 1.709, "slab_gap_eV": 2.007, "highest_filled_state_shares": {"Si": 0.0, "O": 0.91, "Hf": 0.03, "Ba": 0.06}, "lowest_empty_state_shares": {"Si": 0.22, "O": 0.68, "Hf": 0.0, "Ba": 0.1}, "threshold_shift_V": -3.73, "largest_force_left_eV_per_angstrom": 0.089, "dopants": {"Ba": {"effective_coordination_number": 5.0, "oxygen_bond_angstrom": 2.654, "share_of_its_oxygens_on_Si": 0.43, "share_of_its_oxygens_on_Hf": 0.57}}, "Si_O_Si_bridges": 45, "oxygens_on_one_Si": 6, "O_O_bonds": 0}, "structure_from_the_learned_potentials": {"cell_angstrom": [10.5, 10.5, 30.0], "elements": "Si O O Si O O Si O O O O O O O O O O O Si Si O Si O O O O Si Si O O Si O O Si Si O Si O Si Si O O O O Si Si O O O O O O O Si Si O O O Si Si Si O O Si O O O Si O O O Si O Hf Hf O Hf O O O Hf O O Hf O O O O O O Hf Hf Hf O O O O Hf O Hf Hf O O Hf Hf O O Hf O Hf Hf O Hf O Hf O Hf O O O O O Hf O O Hf O O O Hf O O O O O O O O O O O Hf O Hf O O Ba O Ba Ba Ba Ba Ba O Ba Ba O O O O", "tags": "1101100101110010011011110110010001000101000001111001001000110110100010101112221221122122211212112222111212211222211211112211221211212112212211121111111111111111", "positions_angstrom": [[4.293, 10.02, 11.756], [3.807, 6.731, 10.006], [6.627, 9.704, 5.634], [9.721, 2.048, 12.515], [5.298, 6.047, 12.133], [6.718, 4.893, 7.828], [4.509, 2.993, 8.541], [5.882, 2.971, 9.424], [7.6, 8.615, 7.925], [0.265, 0.686, 12.489], [1.203, 6.609, 12.641], [7.684, 9.442, 12.325], [5.556, 5.339, 5.49], [1.045, 4.351, 6.151], [4.189, 9.945, 10.137], [8.348, 3.036, 8.491], [1.243, 9.675, 5.765], [7.585, 4.941, 10.22], [8.169, 5.375, 11.712], [0.204, 8.68, 6.541], [4.35, 8.438, 12.132], [7.085, 0.346, 12.977], [2.854, 0.094, 12.283], [0.405, 7.052, 10.111], [4.457, 6.346, 7.61], [8.163, 1.476, 12.445], [0.653, 5.89, 11.361], [7.862, 9.688, 6.71], [9.864, 2.401, 6.454], [1.39, 4.583, 10.63], [4.021, 10.445, 8.65], [7.293, 3.114, 6.042], [2.915, 6.08, 5.517], [0.882, 3.089, 10.168], [3.371, 5.82, 8.673], [4.822, 3.277, 6.961], [7.117, 3.914, 9.071], [10.008, 2.656, 10.957], [1.555, 5.878, 6.407], [4.902, 7.248, 11.143], [3.652, 4.265, 9.09], [3.831, 10.454, 5.53], [1.917, 5.953, 7.988], [3.85, 1.557, 8.74], [6.113, 4.17, 6.489], [1.501, 0.48, 11.454], [6.289, 7.933, 10.471], [9.004, 8.757, 10.186], [5.556, 0.396, 12.267], [1.891, 1.73, 6.383], [5.171, 9.845, 7.669], [1.846, 1.827, 10.612], [8.015, 0.734, 7.199], [0.844, 2.901, 6.887], [5.994, 5.525, 13.567], [9.223, 9.119, 6.032], [2.683, 10.059, 7.815], [0.941, 3.118, 8.501], [0.101, 8.631, 9.778], [7.722, 8.351, 11.155], [2.395, 0.167, 6.328], [9.733, 5.135, 11.675], [6.971, 0.283, 14.552], [8.362, 2.306, 7.02], [1.047, 9.687, 10.543], [4.749, 7.971, 5.611], [0.517, 7.113, 6.149], [4.431, 6.442, 5.996], [8.159, 6.988, 11.89], [0.293, 8.938, 8.148], [10.127, 2.886, 13.784], [5.069, 9.499, 6.07], [2.195, 7.221, 20.586], [6.295, 2.228, 20.306], [8.941, 7.507, 18.913], [3.675, 9.073, 22.69], [4.793, 7.325, 22.979], [6.158, 0.322, 24.451], [5.371, 0.322, 20.64], [3.674, 5.578, 22.691], [4.79, 0.324, 22.976], [7.993, 1.802, 19.44], [8.226, 3.656, 17.089], [7.456, 9.067, 24.08], [3.675, 2.076, 22.689], [10.181, 7.372, 20.821], [8.926, 5.571, 22.691], [6.202, 2.068, 22.493], [8.6, 0.318, 24.502], [0.966, 7.514, 15.762], [1.601, 8.952, 17.024], [2.208, 9.072, 24.084], [0.956, 5.555, 20.235], [3.351, 3.826, 24.503], [5.8, 0.37, 17.31], [4.922, 3.803, 20.893], [8.6, 3.816, 24.501], [4.79, 3.827, 22.977], [8.605, 7.32, 24.508], [7.453, 2.067, 24.077], [4.174, 0.298, 18.441], [0.155, 8.674, 18.527], [9.827, 5.572, 18.833], [2.205, 2.074, 24.079], [3.587, 7.275, 19.061], [0.909, 3.824, 24.453], [8.927, 9.067, 22.69], [1.033, 8.939, 20.377], [0.074, 2.381, 18.512], [10.044, 7.319, 22.982], [10.04, 3.819, 22.977], [0.956, 9.063, 22.5], [7.455, 5.568, 24.08], [0.238, 0.296, 20.795], [6.336, 8.92, 20.333], [3.357, 7.326, 24.51], [1.041, 2.139, 20.273], [7.379, 4.113, 20.123], [2.991, 0.039, 16.837], [7.347, 7.004, 20.062], [6.204, 9.066, 22.496], [6.163, 7.32, 24.453], [3.522, 3.782, 18.903], [10.184, 3.774, 20.813], [6.159, 3.822, 24.451], [2.205, 5.575, 24.083], [2.155, 3.893, 20.449], [0.952, 2.068, 22.495], [4.826, 5.544, 18.813], [8.957, 3.588, 18.92], [6.203, 5.57, 22.495], [5.118, 8.805, 18.774], [0.953, 5.568, 22.497], [2.607, 9.294, 19.147], [8.221, 7.638, 17.107], [3.351, 0.326, 24.501], [8.925, 2.067, 22.687], [5.131, 2.424, 18.701], [0.914, 7.319, 24.458], [0.909, 0.324, 24.452], [8.066, 9.33, 19.521], [6.045, 5.536, 20.406], [4.932, 7.325, 20.879], [10.041, 0.318, 22.978], [5.029, 4.561, 14.379], [7.356, 4.704, 12.921], [5.858, 2.638, 16.092], [6.632, 6.668, 14.496], [8.833, 5.609, 15.648], [1.299, 1.987, 16.047], [2.824, 5.713, 15.584], [10.413, 8.693, 13.924], [5.848, 8.629, 16.084], [3.212, 3.534, 16.973], [8.619, 0.257, 17.513], [8.674, 6.649, 8.131], [2.752, 1.696, 19.304], [0.352, 10.179, 16.015], [2.259, 5.634, 18.64], [3.347, 7.688, 17.083]]}, "structure_after_r2SCAN": {"cell_angstrom": [10.5, 10.5, 30.0], "elements": "Si O O Si O O Si O O O O O O O O O O O Si Si O Si O O O O Si Si O O Si O O Si Si O Si O Si Si O O O O Si Si O O O O O O O Si Si O O O Si Si Si O O Si O O O Si O O O Si O Hf Hf O Hf O O O Hf O O Hf O O O O O O Hf Hf Hf O O O O Hf O Hf Hf O O Hf Hf O O Hf O Hf Hf O Hf O Hf O Hf O O O O O Hf O O Hf O O O Hf O O O O O O O O O O O Hf O Hf O O Ba O Ba Ba Ba Ba Ba O Ba Ba O O O O", "tags": "1101100101110010011011110110010001000101000001111001001000110110100010101112221221122122211212112222111212211222211211112211221211212112212211121111111111111111", "positions_angstrom": [[4.202, 9.979, 11.746], [3.66, 6.82, 9.927], [6.627, 9.704, 5.634], [9.549, 2.026, 12.385], [5.216, 5.879, 11.776], [6.718, 4.893, 7.828], [4.509, 2.993, 8.541], [5.881, 2.983, 9.423], [7.6, 8.615, 7.925], [0.114, 0.686, 12.4], [1.413, 6.579, 12.475], [7.492, 9.442, 12.075], [5.556, 5.339, 5.49], [1.045, 4.351, 6.151], [4.139, 9.917, 10.121], [8.348, 3.036, 8.491], [1.243, 9.675, 5.765], [7.718, 4.968, 10.113], [8.156, 5.362, 11.665], [0.204, 8.68, 6.541], [4.365, 8.391, 12.084], [6.985, 0.324, 12.824], [2.747, 0.018, 12.25], [0.33, 6.985, 10.047], [4.457, 6.346, 7.61], [8.012, 1.454, 12.209], [0.673, 5.861, 11.319], [7.862, 9.688, 6.71], [9.864, 2.401, 6.454], [1.32, 4.527, 10.588], [4.021, 10.445, 8.65], [7.293, 3.114, 6.042], [2.915, 6.08, 5.517], [0.817, 3.042, 10.152], [3.371, 5.82, 8.673], [4.822, 3.277, 6.961], [7.117, 3.914, 9.071], [9.896, 2.674, 10.855], [1.555, 5.878, 6.407], [4.831, 7.222, 11.023], [3.652, 4.265, 9.09], [3.831, 10.454, 5.53], [1.917, 5.953, 7.988], [3.85, 1.557, 8.74], [6.113, 4.17, 6.489], [1.392, 0.428, 11.449], [6.188, 7.872, 10.271], [8.952, 8.681, 10.102], [5.408, 0.423, 12.246], [1.891, 1.73, 6.383], [5.171, 9.845, 7.669], [1.746, 1.76, 10.582], [8.015, 0.734, 7.199], [0.844, 2.901, 6.887], [5.76, 5.237, 13.236], [9.223, 9.119, 6.032], [2.683, 10.059, 7.815], [0.941, 3.118, 8.501], [0.055, 8.574, 9.762], [7.594, 8.302, 10.985], [2.395, 0.167, 6.328], [9.734, 5.227, 11.802], [7.013, 0.178, 14.379], [8.362, 2.306, 7.02], [0.97, 9.617, 10.552], [4.749, 7.971, 5.611], [0.517, 7.113, 6.149], [4.431, 6.442, 5.996], [8.017, 6.971, 11.794], [0.293, 8.938, 8.148], [9.892, 2.899, 13.637], [5.069, 9.499, 6.07], [1.619, 6.852, 20.012], [5.713, 1.869, 19.758], [8.377, 7.205, 18.408], [3.077, 8.708, 22.107], [4.194, 6.96, 22.396], [5.559, -0.043, 23.869], [4.766, -0.042, 20.051], [3.075, 5.214, 22.108], [4.192, -0.041, 22.394], [7.383, 1.453, 18.859], [7.641, 3.377, 16.585], [6.858, 8.703, 23.497], [3.077, 1.711, 22.106], [9.609, 7.02, 20.243], [8.327, 5.206, 22.108], [5.603, 1.703, 21.91], [8.002, -0.047, 23.919], [0.386, 7.128, 15.325], [1.098, 8.589, 16.541], [1.609, 8.707, 23.501], [0.373, 5.2, 19.659], [2.753, 3.461, 23.92], [5.266, 0.02, 16.768], [4.311, 3.453, 20.295], [8.002, 3.452, 23.918], [4.192, 3.462, 22.394], [8.007, 6.955, 23.925], [6.854, 1.702, 23.495], [3.655, -0.046, 17.906], [-0.394, 8.356, 17.989], [9.249, 5.24, 18.239], [1.606, 1.709, 23.496], [3.031, 6.896, 18.521], [0.31, 3.46, 23.87], [8.328, 8.703, 22.107], [0.485, 8.591, 19.824], [-0.542, 2.023, 17.96], [9.446, 6.955, 22.399], [9.442, 3.454, 22.395], [0.357, 8.698, 21.917], [6.857, 5.204, 23.497], [-0.327, -0.059, 20.204], [5.76, 8.556, 19.778], [2.758, 6.962, 23.927], [0.456, 1.786, 19.701], [6.794, 3.743, 19.613], [2.517, -0.372, 16.282], [6.745, 6.645, 19.451], [5.605, 8.701, 21.913], [5.565, 6.955, 23.87], [2.963, 3.444, 18.364], [9.599, 3.42, 20.227], [5.56, 3.458, 23.868], [1.606, 5.21, 23.5], [1.571, 3.533, 19.882], [0.353, 1.703, 21.912], [4.276, 5.189, 18.228], [8.356, 3.238, 18.403], [5.604, 5.205, 21.912], [4.559, 8.441, 18.21], [0.355, 5.203, 21.914], [2.068, 8.941, 18.601], [7.731, 7.424, 16.59], [2.752, -0.039, 23.919], [8.326, 1.702, 22.104], [4.537, 2.035, 18.168], [0.315, 6.954, 23.875], [0.311, -0.041, 23.87], [7.498, 8.997, 19.032], [5.47, 5.176, 19.844], [4.338, 6.953, 20.296], [9.442, -0.046, 22.395], [4.727, 4.196, 13.808], [7.243, 4.538, 12.673], [5.388, 2.367, 15.674], [6.29, 6.37, 14.206], [8.582, 5.329, 15.36], [0.874, 1.664, 15.741], [2.356, 5.395, 14.994], [9.921, 8.473, 13.599], [5.308, 8.26, 15.664], [2.773, 3.238, 16.397], [8.11, -0.093, 16.964], [8.691, 6.616, 8.09], [2.113, 1.368, 18.616], [-0.106, 9.836, 15.519], [1.692, 5.263, 18.072], [2.815, 7.316, 16.532]]}, "run_times": ["melt and quench of 2 cells with the learned potential PET-MAD, 64 runs (160 atoms): 2,282 to 7,462 s each on 4 vCPUs (AMD EPYC, Intel Xeon).", "r²SCAN relaxation, 126 runs (160 atoms): 100 to 864 s each on 16 vCPUs (AMD EPYC, Intel Xeon).", "HSE06 single point, 4 runs (160 atoms): 441 to 710 s each on 16 vCPUs (AMD EPYC, Intel Xeon)."]}